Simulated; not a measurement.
{"formula": "Ca3In8", "space_group": "C2/m", "property": "plasma frequency and Fermi velocity", "method": {"name": "r²SCAN", "program": "The DFT code and BoltzTraP2 26.3.1", "known_error": "In our tests on 28 metals, its plasma frequencies missed the measured ones by 13% in the median and were mostly too high, most of all in the magnets Fe and FeSn, at 1.7 and 2.6 times the measured."}, "notes": ["BoltzTraP2 interpolated the bands from 8324 irreducible k-points. The sums over the Fermi surface are at 300 K, without spin–orbit coupling. The plasma frequency is Drude's, unscreened. All electrons are taken to have one mean free path λ, which isn't calculated. Correlations that make electrons heavier are left out.", "The remaining notes are on the crystal's structure and ground state.", "The crystal's structure is within 0.1 Å of space group Immm."], "caution": "The crystal's structure or ground state is in some doubt; see the notes after the results.", "structure": {"cell": {"a": 30.307, "b": 3.808, "c": 5.263, "beta": 99.85}, "sites": [["Ca", "2a", 0, 0, 0], ["Ca", "4i", 0.1405, 0, 0.6412], ["In", "4i", 0.2641, 0, 0.2637], ["In", "4i", 0.3126, 0, 0.8114], ["In", "4i", 0.408, 0, 0.908], ["In", "4i", 0.4522, 0, 0.4518]], "relaxed_in": "r²SCAN", "starting_structure": "a calculated one from the Alexandria database"}, "values": {"plasma_frequency_eV": 5.23, "rms_fermi_velocity_1e5_m_per_s": 7.96, "resistivity_times_mean_free_path_1e-16_ohm_m2": 15.5, "lowest_plasma_frequency_eV": 4.0, "highest_plasma_frequency_eV": 5.75, "resistivity_times_mean_free_path_along_best_axis_1e-16_ohm_m2": 12.7, "resistivity_times_mean_free_path_along_worst_axis_1e-16_ohm_m2": 25.7}, "ground_state": {"method": "r²SCAN", "program": "dft", "energy_above_hull_meV_per_atom": 105, "magnetic_order": "none"}, "notes_on_the_results": {"notes": ["The plasma frequency is 5.75 eV along c, 5.75 along b and 4.00 normal to the bc plane, with a root mean square of 5.23. On their own k-mesh, these sums have 0.45 states per eV and atom at the Fermi level.", "The resistivity times λ is 12.7 × 10⁻¹⁶ Ω m² along c, 13.1 along b and 25.7 normal to the bc plane, with a harmonic mean of 15.5.", "The remaining notes are on the crystal's structure and ground state.", "The crystal's relaxation began in space group P-1 with 11 atoms in the primitive cell, and ended within 0.03 Å of the higher symmetry of space group C2/m.", "Started from a learned potential's guess instead, DFT relaxes the crystal into another form, with space group P-1 and 28.29 Å³ per atom, which is 14 meV per atom lower, and which the energy above the hull doesn't count."]}, "run_times": {"this_property": ["r²SCAN single point with band energies, 13 runs (11 atoms, 192 k-points): from 19 s (bands at 320 k-points) to 2.2 min (bands at 2,081 k-points) on 16 vCPUs, summing to 12 min.", "BoltzTraP2, band interpolation and Boltzmann transport, 4 runs (11 atoms): from 8 s (8 bands, 146 irreducible k-points) to 47 s (9 bands, 2,899 irreducible k-points) on 4 vCPUs (AMD EPYC), summing to 82 s.", "BoltzTraP2, band interpolation and Boltzmann transport (11 atoms, 9 bands, 8,324 irreducible k-points): 2.7 min on 32 vCPUs (AMD EPYC).", "Together these used 4.8 vCPU-hours."]}}